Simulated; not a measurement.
{"formula": "Sn4PoSe3", "space_group": "Pm", "property": "Bader charges", "method": {"name": "r²SCAN+rVV10, with Bader's analysis of the density", "program": "our DFT code", "known_error": "In our tests on over 100 crystals, our DFT code's and VASP's mean charges of an element differed by 0.01 e in the median, and by about 0.3 e at most, in perchlorates, where our DFT code's match a calculation with all the electrons."}, "notes": ["Sites are numbered by element in the order of the structure's list, and are given only where an element's atoms differ by 0.05 e or more.", "A Bader charge is not an oxidation state: in a salt it's usually smaller, and in an alloy it also counts how the atoms share the space.", "Our own script averages the atoms' charges, and gives any maximum of the density on a bond between two like atoms of a non-metal or metalloid to those atoms.", "The values leave out spin–orbit coupling.", "The remaining notes are on the crystal's structure and ground state.", "Nearly all the compounds of Po from which the hull is built are copies of like elements' compounds, so a missing competing phase is likelier than usual.", "The ground state's two gaps alone don't show whether spin–orbit coupling has inverted the bands.", "Without spin–orbit coupling, the gap in r²SCAN+rVV10 of a compound of Pb, Bi or Po can be far wider than the real one, as it is in PbTe and Bi₂Te₃.", "With spin–orbit coupling a gap in r²SCAN+rVV10 is usually too narrow, unless the bands are inverted, so it needn't be nearer the real one than the gap without."], "values": {"mean_charges_e": {"Sn": 0.77, "Po": -0.48, "Se": -0.86}, "charges_of_unlike_sites_e": {"Sn1": 0.77, "Sn2": 0.85, "Sn3": 0.6, "Sn4": 0.86}, "mean_basin_volumes_Å3": {"Sn": 25.7, "Po": 37.2, "Se": 31.4}}, "structure": {"cell": {"a": 4.763, "b": 4.213, "c": 11.677, "beta": 89.95}, "sites": [["Sn", "1a", 0, 0, 0], ["Sn", "1a", 0.2323, 0, 0.5254], ["Sn", "1b", 0.4198, 0.5, 0.2718], ["Sn", "1b", 0.7381, 0.5, 0.7837], ["Po", "1a", 0.8671, 0, 0.2576], ["Se", "1a", 0.361, 0, 0.7563], ["Se", "1b", 0.3706, 0.5, 0.0377], ["Se", "1b", 0.855, 0.5, 0.5541]], "relaxed_in": "r²SCAN+rVV10", "starting_structure": "a guess, made by putting other elements into another crystal's structure, with its cell estimated from like compounds, by learned potentials and a fit to DFT's volumes"}, "ground_state": {"method": "r²SCAN+rVV10", "program": "our DFT code", "energy_above_hull_meV_per_atom": 27, "magnetic_order": "none"}, "run_times": {"this_property": ["Our DFT code, r²SCAN+rVV10 single point with Bader charges (8 atoms, 160 k-points): 1.7 min on 4 vCPUs (Intel Xeon)."]}}